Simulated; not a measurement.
{"formula": "V5MoFe4", "space_group": "P4/mmm", "property": "optical response and colour of a metal", "method": {"name": "r²SCAN", "program": "dft", "known_error": "In our tests on 21 metals, its reflectance near 633 nm missed the measured one by 4 percentage points in the median, but by 19 to 28 in copper, TiN and AuAl₂, and in an earlier test by 38 in VN."}, "notes": ["The spectrum is that of independent particles, without local fields or spin–orbit coupling. The free electrons' damping isn't calculated, but taken as 0.1 eV. The transitions between bands are smeared by 0.1 eV, and their lifetimes, which would smooth peaks and dips, are left out.", "A reflectance is a flat surface's at normal incidence, and the colour is that of its mirror reflection in daylight. They and ε are means over polarisations. The film is free-standing and has that mean ε, and the sunlight is AM1.5G. The sphere is far smaller than the wavelength, and a value for a range is a mean over photon energy. The dip is the lowest clear local minimum from 390 to 750 nm, and its place is only rough.", "These are the figures of the magnetic order that is given, and can change much with that order. The plasma energy and colour can be far off if the moments are false.", "The lowest plasmon is taken as the first energy at which ε₁ rises through zero with an ε₂ under 2, or under 5 if that zero is sharp. The strongest peak of energy loss can lie far higher. Over 8 eV ε₁ often grazes zero, so the plasmon can be many eV wide, and another zero could have counted. Its energy hasn't been tested against measurement.", "The remaining notes are on the crystal's structure and ground state.", "r²SCAN puts the magnetic metals Cr, Fe and Co too low in energy beside many of their compounds, so one that has been made can seem unstable, most of all where that element is among its competing phases.", "r²SCAN can give a metal moments that are too large, or that the real one lacks, and can choose the wrong order.", "r²SCAN's large moments on V made several metals' volumes over 5% too large in our tests."], "values": {"unscreened_plasma_energy_of_free_electrons_eV": 4.34, "least_unscreened_plasma_energy_over_polarisations_eV": 3.34, "polarisation_of_plasmon_and_onset": "across c", "lowest_plasmon_eV": 15.08, "interband_onset_eV": null, "reflectance_percent": {"450 nm": 54, "550 nm": 54, "633 nm": 54, "650 nm": 53}, "permittivity_at_633_nm": {"ε1": 4.9, "ε2": 24}, "dip_in_reflectance": {"wavelength_nm": 670, "reflectance_percent": 53}, "interband_ε2": {"0.5 eV": 73, "0.75 eV": 40, "1 eV": 37, "1.25 eV": 29, "1.5 eV": 24, "2 eV": 24, "3 eV": 23, "5 eV": 10}, "colour_CIELAB": {"L*": 78, "a*": 0, "b*": 0, "C*": 0}, "sunlight_absorbed_by_an_opaque_piece_percent": 40, "daylight_through_a_10_nm_film_percent": 18, "width_of_hyperbolic_range_eV": 0.0, "absorption_of_a_small_sphere_in_water_um2_per_um3": {"400 to 700 nm": 10, "700 to 1350 nm": 5.1}, "mean_interband_ε2_from_800_to_2500_nm": 37}, "structure": {"cell": {"a": 2.981, "c": 14.743}, "sites": [["V", "1a", 0, 0, 0], ["V", "2g", 0, 0, 0.1983], ["V", "2g", 0, 0, 0.3965], ["Mo", "1d", 0.5, 0.5, 0.5], ["Fe", "2h", 0.5, 0.5, 0.0998], ["Fe", "2h", 0.5, 0.5, 0.2973]], "relaxed_in": "r²SCAN", "starting_structure": "a calculated one from the Alexandria database"}, "ground_state": {"method": "r²SCAN", "program": "dft", "energy_above_hull_meV_per_atom": 57, "magnetic_order": "ferrimagnetic"}, "notes_on_the_results": {"notes": ["The free electrons' plasma energy is 4.34 eV (4.8 across c and 3.3 along c). The plasmon is given for light polarised across c, where the crystal conducts best. That polarisation's ε₁ first rises through zero at 1.55 eV, but with an ε₂ of 25 that is too damped to count as a plasmon. The lowest zero that is sharp, or has little loss, is the plasmon at 15.08 eV.", "For light polarised across c, the ε₂ of the transitions between bands is already over 1 at 0.3 eV, the lowest energy that is looked at, so no onset is given. A clear window, in which it stays under 1 just above the plasmon, is looked for only where the plasmon lies under 5 eV.", "The absorption of a small sphere of it in water has no strong, clear peak between 0.5 and 5 eV, but rises to 43 μm² per μm³ by 5 eV. The sphere's plasmon needs ε₁ near −3.5 and a small ε₂.", "From 3.27 eV to 3.34 eV, ε₁ is negative for one polarisation and positive for another. But to count as hyperbolic it has to be larger in size than ε₂ in both, and no such range is 0.05 eV wide. Within that stretch it comes nearest at 3.30 eV, where ε is −0.32 + 23i across c and 0.33 + 24i along c."]}, "run_times": {"this_property": ["r²SCAN single point with independent-particle optics (10 atoms, 676 k-points, 338-point k-mesh for the optics, 168 bands, k·p interpolation between the k-points, spin-polarised): 3.1 min on 4 vCPUs (AMD EPYC)."]}}